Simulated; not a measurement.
{"formula": "CuMnIn2Te4", "space_group": "I-42m", "property": "phonon spectrum", "method": {"name": "harmonic phonons by finite displacements in r²SCAN+rVV10", "program": "The DFT code for the forces and phonopy 4.13 for the interpolation, with our own scripts for the force constants and sums", "known_error": "In our tests on crystals that r²SCAN makes magnetic metals, the highest optical frequency at Γ, without any longitudinal shift, was typically 4% from the measured one and at worst 19% (12 crystals), but it gave a stable ferromagnet (hcp Co) a large imaginary mode in two programs."}, "notes": ["The force constants are from frozen waves at 4 distinct wavevectors, on a superlattice that is at least 12 Å across.", "The electrons are smeared by 0.15 eV, which weakens any anomaly that comes from the Fermi surface.", "The sums over the modes are given whether or not the crystal survives to each temperature, and leave out anharmonicity, thermal expansion, the electrons' part and the spins' part.", "The k-points can move a metal's low modes far: in our tests a denser mesh raised one by half in one metal, and made a large imaginary one real in another.", "An instability that the Fermi surface causes between the calculated wavevectors could be missed, as could a weak one to a uniform strain.", "The Debye temperature is that of a Debye spectrum with the same mean frequency, and can lie far from the usual one, which rests on the sound waves.", "The dispersion's lines are in the reciprocal axes of the conventional cell, and run from Γ up to the wave that doubles the primitive cell. A point with * is interpolated, which is least sure for the lowest branches, and can make a real mode imaginary.", "Wavevectors q are in the reciprocal axes of the conventional cell.", "The values leave out spin–orbit coupling.", "The remaining notes are on the crystal's structure and ground state.", "r²SCAN+rVV10 can give a metal moments that are too large, or that the real one lacks, and can choose the wrong order."], "structure": {"cell": {"a": 6.385, "c": 12.555}, "sites": [["Cu", "2a", 0, 0, 0], ["Mn", "2b", 0, 0, 0.5], ["In", "4d", 0, 0.5, 0.25], ["Te", "8i", 0.2425, 0.2425, 0.109]], "relaxed_in": "r²SCAN+rVV10", "starting_structure": "a calculated one from the Alexandria database"}, "values": {"has_imaginary_modes": false, "highest_frequency_cm-1": 193, "optical_frequencies_at_gamma_cm-1": [35, 35, 42, 49, 53, 53, 60, 119, 126, 137, 137, 141, 148, 148, 157, 157, 160, 160, 175, 191, 191], "frequencies_at_zone_boundary_cm-1": {"q = (1/2, 1/2, 0)": [24, 27, 30, 30, 35, 38, 40, 50, 66, 88, 103, 108, 140, 143, 146, 146, 148, 149, 155, 159, 166, 174, 186, 186], "q = (0, 0, 1)": [29, 29, 33, 35, 35, 42, 42, 48, 61, 68, 102, 128, 142, 143, 143, 147, 147, 152, 158, 158, 165, 170, 190, 190], "q = (1/2, 0, 1/2)": [31, 32, 36, 38, 40, 47, 55, 56, 70, 75, 91, 100, 131, 137, 147, 151, 154, 155, 156, 160, 162, 170, 192, 193]}, "dispersion_cm-1": {"(ζ, 0, 0)": {"ζ = 0": [0, 0, 0, 35, 35, 42, 49, 53, 53, 60, 119, 126, 137, 137, 141, 148, 148, 157, 157, 160, 160, 175, 191, 191], "ζ = 1/4*": [18, 20, 33, 41, 41, 46, 47, 54, 56, 67, 103, 114, 133, 140, 145, 147, 153, 154, 158, 159, 160, 173, 192, 193], "ζ = 1/2*": [29, 32, 34, 36, 49, 50, 51, 57, 67, 79, 87, 100, 130, 138, 148, 152, 153, 155, 157, 160, 162, 170, 191, 192], "ζ = 3/4*": [30, 32, 33, 38, 38, 42, 43, 52, 72, 74, 90, 116, 135, 142, 148, 148, 151, 152, 158, 159, 167, 168, 190, 190], "ζ = 1": [29, 29, 33, 35, 35, 42, 42, 48, 61, 68, 102, 128, 142, 143, 143, 147, 147, 152, 158, 158, 165, 170, 190, 190]}, "(ζ, ζ, 0)": {"ζ = 0": [0, 0, 0, 35, 35, 42, 49, 53, 53, 60, 119, 126, 137, 137, 141, 148, 148, 157, 157, 160, 160, 175, 191, 191], "ζ = 1/8*": [9, 14, 26, 37, 42, 44, 46, 50, 61, 62, 110, 119, 138, 138, 142, 147, 151, 156, 157, 160, 161, 174, 191, 193], "ζ = 1/4*": [18, 27, 35, 39, 39, 42, 48, 56, 63, 80, 92, 108, 137, 138, 146, 147, 152, 156, 156, 158, 163, 173, 189, 193], "ζ = 3/8*": [25, 30, 32, 32, 34, 41, 44, 57, 62, 87, 99, 103, 139, 139, 147, 147, 151, 152, 155, 159, 165, 173, 187, 189], "ζ = 1/2": [24, 27, 30, 30, 35, 38, 40, 50, 66, 88, 103, 108, 140, 143, 146, 146, 148, 149, 155, 159, 166, 174, 186, 186]}, "(0, 0, ζ)": {"ζ = 0": [0, 0, 0, 35, 35, 42, 49, 53, 53, 60, 119, 126, 137, 137, 141, 148, 148, 157, 157, 160, 160, 175, 191, 191], "ζ = 1/4*": [11, 11, 16, 34, 36, 36, 50, 50, 59, 63, 114, 125, 138, 138, 142, 147, 147, 157, 157, 160, 162, 174, 191, 191], "ζ = 1/2*": [21, 21, 31, 31, 38, 38, 45, 45, 54, 81, 100, 126, 141, 141, 142, 147, 147, 157, 157, 157, 166, 170, 190, 190], "ζ = 3/4*": [27, 27, 32, 37, 37, 41, 41, 47, 50, 83, 96, 128, 142, 143, 143, 147, 147, 154, 158, 158, 167, 169, 190, 190], "ζ = 1": [29, 29, 33, 35, 35, 42, 42, 48, 61, 68, 102, 128, 142, 143, 143, 147, 147, 152, 158, 158, 165, 170, 190, 190]}}, "density_of_states": {"bin_width_cm-1": 10, "percent_of_modes": [0, 1, 7, 11, 9, 6, 2, 3, 3, 2, 3, 1, 0, 6, 11, 14, 7, 3, 3, 5]}, "mean_frequency_cm-1": 107, "mean_frequency_by_element_cm-1": {"Cu": 116, "Mn": 151, "In": 103, "Te": 95}, "debye_temperature_of_the_mean_frequency_K": 204, "widest_gap_cm-1": 11, "branch_groups": [{"branches": 22, "range_cm-1": [0, 175], "kinetic_energy_percent": {"Te": 52, "In": 27, "Cu": 14}}, {"branches": 2, "range_cm-1": [186, 193], "kinetic_energy_percent": {"Mn": 73, "Te": 26}}], "zero_point_energy_meV_per_atom": 19.8, "vibrational_free_energy_meV_per_atom": {"50 K": 18, "100 K": 9, "200 K": -22, "298 K": -66, "600 K": -242, "1000 K": -536}, "vibrational_entropy_J_per_K_mol_atoms": {"50 K": 10.5, "100 K": 22.0, "200 K": 37.3, "298 K": 46.8, "600 K": 64.0, "1000 K": 76.7}, "isochoric_heat_capacity_J_per_K_mol_atoms": {"50 K": 12.9, "100 K": 20.0, "200 K": 23.5, "298 K": 24.3, "600 K": 24.8, "1000 K": 24.9}, "isochoric_specific_heat_at_298_K_J_per_g_K": 0.226, "mean_on_site_force_constant_N_per_m": {"Cu": 59, "Mn": 84, "In": 92, "Te": 90}, "rms_displacement_along_one_axis_at_298_K_Å": {"Cu": 0.163, "Mn": 0.158, "In": 0.166, "Te": 0.157}, "rms_displacement_along_one_axis_at_0_K_Å": {"Cu": 0.056, "Mn": 0.055, "In": 0.048, "Te": 0.047}, "rms_displacement_by_axis_at_298_K_Å": {"Cu": {"c": 0.171, "perpendicular to c": 0.159}, "Mn": {"c": 0.167, "perpendicular to c": 0.153}, "In": {"c": 0.162, "perpendicular to c": 0.167}, "Te": {"c": 0.166, "perpendicular to c": 0.152}}}, "ground_state": {"method": "r²SCAN+rVV10", "program": "dft", "energy_above_hull_meV_per_atom": 104, "magnetic_order": "ferromagnetic"}, "notes_on_the_results": {"notes": ["The zone's boundary is listed only where a wave doubles the cell. The softest mode there has 51% of its kinetic energy on In and 49% on Te, and moves the atoms mostly perpendicular to c. In moves furthest.", "The forces are those of its calculated ferromagnetic order at 0 K."]}, "run_times": {"this_property": ["r²SCAN+rVV10 single point, 35 runs (spin-polarised): from 39 s (8 atoms, 8×8×8 k-mesh) to 9.4 min (16 atoms, 256 k-points) on 16 vCPUs (Intel Xeon), summing to 2.3 h.", "phonopy, phonon spectrum and thermal properties from given force constants (8 atoms): 2 s on 4 vCPUs (AMD EPYC).", "phonopy, phonon density of states from given force constants (8 atoms): 2 s on 4 vCPUs (AMD EPYC).", "phonopy, phonon dispersion from given force constants (8 atoms): 2 s on 4 vCPUs (AMD EPYC).", "Together these used 38 vCPU-hours."]}}